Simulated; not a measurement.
{"formula": "CaAg2Ge2", "space_group": "I4/mmm", "property": "optical response and colour of a metal", "method": {"name": "r²SCAN", "program": "dft", "known_error": "In our tests on 21 metals, its reflectance near 633 nm missed the measured one by 4 percentage points in the median, but by 19 to 28 in copper, TiN and AuAl₂, and in an earlier test by 38 in VN."}, "notes": ["The spectrum is that of independent particles, without local fields or spin–orbit coupling. The free electrons' damping isn't calculated, but taken as 0.1 eV. The transitions between bands are smeared by 0.1 eV, and their lifetimes, which would smooth peaks and dips, are left out.", "A reflectance is a flat surface's at normal incidence, and the colour is that of its mirror reflection in daylight. They and ε are means over polarisations. The film is free-standing and has that mean ε, and the sunlight is AM1.5G. The sphere is far smaller than the wavelength, and a value for a range is a mean over photon energy. The dip is the lowest clear local minimum from 390 to 750 nm, and its place is only rough.", "r²SCAN puts the filled d bands of Ag too high, so any transitions from them begin too low, in a true metal by some tenths of an eV.", "The lowest plasmon is taken as the first energy at which ε₁ rises through zero with an ε₂ under 2, or under 5 if that zero is sharp. The strongest peak of energy loss can lie far higher. Over 8 eV ε₁ often grazes zero, so the plasmon can be many eV wide, and another zero could have counted. Its energy hasn't been tested against measurement."], "values": {"unscreened_plasma_energy_of_free_electrons_eV": 5.39, "least_unscreened_plasma_energy_over_polarisations_eV": 4.93, "polarisation_of_plasmon_and_onset": "along c", "lowest_plasmon_eV": 11.99, "interband_onset_eV": null, "reflectance_percent": {"450 nm": 45, "550 nm": 40, "633 nm": 37, "650 nm": 37}, "permittivity_at_633_nm": {"ε1": 0.82, "ε2": 11}, "dip_in_reflectance": {"wavelength_nm": 640, "reflectance_percent": 37}, "interband_ε2": {"0.5 eV": 22, "0.75 eV": 22, "1 eV": 21, "1.25 eV": 11, "1.5 eV": 7.8, "2 eV": 11, "3 eV": 9.7, "5 eV": 7.5}, "colour_CIELAB": {"L*": 69, "a*": -2, "b*": -6, "C*": 6}, "sunlight_absorbed_by_an_opaque_piece_percent": 46, "daylight_through_a_10_nm_film_percent": 40, "width_of_hyperbolic_range_eV": 0.0, "absorption_of_a_small_sphere_in_water_um2_per_um3": {"400 to 700 nm": 16, "700 to 1350 nm": 12}, "mean_interband_ε2_from_800_to_2500_nm": 17}, "structure": {"cell": {"a": 4.313, "c": 10.952}, "sites": [["Ca", "2a", 0, 0, 0], ["Ag", "4d", 0, 0.5, 0.25], ["Ge", "4e", 0, 0, 0.3907]], "relaxed_in": "r²SCAN", "starting_structure": "a measured one from the Crystallography Open Database"}, "ground_state": {"method": "r²SCAN", "program": "dft", "energy_above_hull_meV_per_atom": 15, "magnetic_order": "none"}, "notes_on_the_results": {"notes": ["The DFT code found the electrons' ground state again for the spectrum, with its own PAW datasets, at the structure that an earlier build had relaxed. The spectrum's ε₁ includes, at each photon energy, the part from the empty bands above those that are summed, and from the atoms' cores where their datasets allow that.", "The free electrons' plasma energy is 5.39 eV (4.9 across c and 6.2 along c). The plasmon is given for light polarised along c, where the crystal conducts best. That polarisation's ε₁ first rises through zero at 3.74 eV, but with an ε₂ of 7.0 that is too damped to count as a plasmon. The lowest zero that is sharp, or has little loss, is the plasmon at 11.99 eV.", "Up to 8 eV, the mean ε₂ of the transitions between bands has local peaks of 22 at 0.8 eV, 10 at 2.0 eV and 13 at 4.1 eV. For light polarised along c, the ε₂ of the transitions between bands is already over 1 at 0.3 eV, the lowest energy that is looked at, so no onset is given. A clear window, in which it stays under 1 just above the plasmon, is looked for only where the plasmon lies under 5 eV.", "At 633 nm, by axis, ε is 3.1 + 5.6i across c and −3.7 + 21i along c. Depending on the polarisation, it reflects 26% across c and 58% along c, a contrast of 32 points.", "Between 0.5 and 5 eV, a small sphere of it in water absorbs with its most prominent peak at 3.36 eV, where its cross-section for each volume is 38 μm² per μm³ and ε is −2.3 + 5.5i for the polarisation that absorbs most. By 5 eV that cross-section has risen further, to 70. The sphere's plasmon needs ε₁ near −3.5 and a small ε₂.", "From 1.65 eV to 3.74 eV, ε₁ is negative for one polarisation and positive for another, and that is the widest of several such stretches. But to count as hyperbolic it has to be larger in size than ε₂ in both, and no such range is 0.05 eV wide. Within that stretch it comes nearest at 2.74 eV, where ε is 7.4 + 8.9i across c and −9.1 + 11i along c.", "ε₁ only grazes zero at the plasmon of 11.99 eV, so a small change in ε₁ would remove that crossing. At energies just above the plasmon it stays under 0.01, and it turns negative again at 12.09 eV. Its widest positive stretch after that is from 13.61 eV to the spectrum's end, at 22.77 eV."]}, "run_times": {"this_property": ["r²SCAN single point with independent-particle optics (5 atoms, 576 k-points, 36 empty bands, k·p interpolation between the k-points): 68 s on 16 vCPUs (Intel Xeon)."]}}